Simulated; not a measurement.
{"formula": "Ti2O3", "space_group": "P-1", "property": "core-level shift in X-ray photoemission", "of": {"line": "O 1s", "reference": "IrO₂, in space group 136"}, "method": {"name": "r²SCAN without a U or spin–orbit coupling, with a core electron lifted to the Fermi level on one atom in a supercell of 80 atoms, and the valence electrons relaxed (ΔSCF). Our own script subtracts the reference crystal's result", "program": "VASP 6.6.1", "known_error": "Our only tests on magnets were ten lines of Fe, Co, Ni, NiO, Co₃Sn₂S₂, CuBi₂O₄ and VN (to which r²SCAN gives moments), of which divalent Cu's lay 1.5 eV below the measured one, and the others from 0.7 below to 0.4 above, while in ionic oxides without moments most lines were about 1 eV too high."}, "notes": ["The spins were started in the crystal's antiferromagnetic order, but without its U. The reference, IrO₂, is calculated with no moments allowed, so any shift includes what the moments themselves do.", "A positive shift is a higher binding energy than the reference's. The initial-state part is from the level's depth in the ground state, and the screening part is positive where the hole is screened less well than in the reference. Satellites, vibrations and surfaces are left out.", "The level's depth is from the crystal's own cell, and the screening part from two runs of the supercell with the same settings, with the hole and without. There the hole's atom is a species of its own, and the others may have softer PAW files.", "The reference was calculated at its measured structure.", "The remaining notes are on the crystal's structure and ground state.", "A real form can lie above another if it is made at high pressure or temperature. DFT can also misrank two forms, as r²SCAN puts rutile above anatase, and hcp Co above bcc.", "r²SCAN+U can choose the wrong magnetic order, or give one to a crystal that really has none.", "A U can give moments to a compound with one d electron that really has none, as it does the metal SrVO₃, and VO₂, whose ions really pair.", "With a U, an order of the d orbitals can distort a crystal far more than it really does."], "caution": "Some of these results are doubtful; see the notes after them.", "values": {"binding_energy_shift_eV": null, "counted_from": "the Fermi level", "reference_counted_from": "the Fermi level"}, "structure": {"cell": {"a": 5.151, "b": 5.219, "c": 5.5, "alpha": 118.08, "beta": 90.31, "gamma": 119.2}, "sites": [["Ti", "2i", 0.1432, 0.2901, 0.4471], ["Ti", "2i", 0.3527, 0.7088, 0.0561], ["O", "2i", 0.0566, 0.7963, 0.2407], ["O", "2i", 0.2418, 0.8114, 0.7491], ["O", "2i", 0.4601, 0.5027, 0.2542]], "relaxed_in": "r²SCAN+U (U = 1.4 eV on Ti)", "starting_structure": "a measured one from the Crystallography Open Database"}, "ground_state": {"method": "r²SCAN+U", "program": "our DFT code", "energy_above_hull_meV_per_atom": 11, "magnetic_order": "antiferromagnetic", "kind_of_order_is_decided_in_this_method": false}, "notes_on_the_results": {"notes": ["Without any hole, VASP's electrons ended with no gap, and so not in the crystal's own state. These numbers are that other state's, and aren't counted as this crystal's values.", "These are the figures that aren't counted. O1: 530.92 eV, which is 0.92 higher than in IrO₂: +0.43 from the level's depth in the ground state, and +0.50 from the screening of the hole. O2: 530.95 eV, which is 0.95 higher than in IrO₂: +0.44 from the level's depth in the ground state, and +0.51 from the screening of the hole. O3: 530.81 eV, which is 0.81 higher than in IrO₂: +0.30 from the level's depth in the ground state, and +0.51 from the screening of the hole.", "Its ground state has a gap, but any that it has in VASP's r²SCAN is too narrow to be told from none on this mesh, so it is treated as a metal.", "The remaining notes are on the crystal's structure and ground state.", "The crystal's structure is within 0.1 Å of space group C2/c.", "The crystal's relaxation began in space group R-3c with 10 atoms in the primitive cell, and didn't keep that symmetry.", "The crystal lies 11 meV per atom above another structure of this formula, one from OQMD in space group Immm.", "The magnetic order is undecided, since a last start reached a state below the one that is given, and no other orders were tried there.", "Relaxed from the opposed order's symmetrised structure and larger moments, the crystal reaches a state with parallel spins that lies 0.8 meV per Ti below the state that is given, with a gap of about 0.7 eV. So it would distort, and the values are the undistorted crystal's."]}, "run_times": {"this_property": ["VASP, r²SCAN ground state with its core levels, 2 runs: 61 s (6 atoms, 1,408 k-points) and 90 min (20 atoms, 256 k-points, spin-polarised) on 16 vCPUs (AMD EPYC).", "VASP, r²SCAN ΔSCF core-level binding energy from a ground state and a core-hole run, 4 runs: from 15 min (48 atoms, 75 k-points) to 5.6 h (80 atoms, 3×3×3 k-mesh, spin-polarised) on 16 vCPUs, summing to 13 h.", "Together these used 227 vCPU-hours.", "Its runs, timed or not, include those on its reference."]}}